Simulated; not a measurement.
{"formula": "CuCdCl4", "space_group": "C2/c", "property": "band gap", "method": {"name": "HSE06, without phonons or spin–orbit coupling", "program": "dft", "known_error": "In our tests on 44 magnetic insulators of 3d metals, HSE06 missed the measured gap, mostly an edge of absorption, by 0.7 eV on average, and was usually too wide."}, "notes": ["Whether the gap is direct is judged in the zone of the magnetic cell, which is twice as large as the crystal's primitive cell and folds its bands.", "Excitations within a partly filled d shell can absorb light far below this gap.", "The remaining notes are on the crystal's structure and ground state.", "r²SCAN+rVV10 can choose the wrong magnetic order, or give one to a crystal that really has none."], "values": {"band_gap_eV": 2.97, "gap_type": "indirect, but nearly direct", "least_direct_gap_eV": 3.0, "sizes_of_the_largest_moments_within_atomic_spheres_μB": {"Cu": 0.66}}, "structure": {"cell": {"a": 15.28, "b": 3.796, "c": 12.59, "beta": 131.65}, "sites": [["Cu", "4a", 0, 0, 0], ["Cd", "4e", 0, 0.4842, 0.25], ["Cl", "8f", 0.1204, 0.0242, 0.947], ["Cl", "8f", 0.1213, 0.3954, 0.1787]], "relaxed_in": "r²SCAN+rVV10", "starting_structure": "a calculated one from the Alexandria database"}, "ground_state": {"method": "r²SCAN+rVV10", "program": "dft", "energy_above_hull_meV_per_atom": 26, "band_gap_eV": 1.19, "magnetic_order": "antiferromagnetic"}, "run_times": {"this_property": ["HSE06 single point with band energies (24 atoms, 18 k-points, bands at 10 k-points, spin-polarised): 2.3 min on 16 vCPUs (Intel Xeon)."]}}